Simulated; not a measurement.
{"series": "Knocking atoms off bare Mo(100), then modified (added F: 12 in the cell, or 15.2 per nm²), along the normal", "what_changes": "the kicked atoms", "about": "These values are gathered from the members' own records, and the series may have further members that aren't given here. A pair of members is compared in the methods that have both. The methods disagree on it if two put it in opposite orders, each by more than any stated margin, and it's otherwise too close to tell if one is within that margin. Signs are counted likewise. A percentage is null where the mean size is within the margin. Agreement between methods doesn't show that they're right.", "quantities": [{"quantity": "the least kick that takes it off, in eV", "methods_and_checks": ["Molecular dynamics in r²SCAN in VASP, on few k-points, with each threshold found to within 3%. Where surfaces are compared, each has one site, chosen for its few bonds to the host, and beside a foreign atom if any is. It needn't be the easiest site. A group's atoms all get the same velocity, and the threshold for a recoil of just one of them could be quite different. A sample was searched again in other functionals. Three thresholds in r²SCAN were checked against electron-beam damage. A threshold's largest part is the energy to free an atom, which was checked by 24 elements' cohesive energies, without zero-point or spin–orbit terms. In r²SCAN those are a mean of 0.36 eV (6%) off, and the differences between elements 0.51 eV (25%), of which 94% have the right sign. The three thresholds meet the marks that were set beforehand, but those differences miss theirs, of 20%, so a comparison between elemental solids is rough."], "members": [{"member": "F from atom 56, with 2 bonds to Mo", "r²SCAN": 4.82}, {"member": "MoF from atom 32, with 12 bonds to F and Mo", "note": "The search was stopped unfinished, for want of computing time. A kick of 6.269 eV took the Mo off, as MoF₃. The threshold may be much lower. Its own record lists doubts."}, {"member": "MoF₃ from atom 32, with 12 bonds to Mo", "note": "Its own record lists doubts.", "r²SCAN": 7.13}]}, {"quantity": "the frozen removal energy, in eV", "methods_and_checks": ["In VASP, on few k-points. The energy to take the kicked atoms far away with every atom frozen, theirs and the slab's, as single points on the r²SCAN structure. The slab and the free atoms are each neutral, and each the lowest that a few starting spins led to. The other methods start from r²SCAN's electronic states, and only rVV10 has long-range dispersion. Nothing relaxes, so it's more than a desorption energy. It can't be measured."], "members": [{"member": "F from atom 56, with 2 bonds to Mo", "r²SCAN": 4.69, "r²SCAN+rVV10": 4.82, "PBEsol": 5.08, "RPBE": 4.18}, {"member": "MoF from atom 32, with 12 bonds to F and Mo", "note": "Its own record lists doubts.", "r²SCAN": 8.47, "r²SCAN+rVV10": 9.02, "PBEsol": 9.83, "RPBE": 7.21}, {"member": "MoF₃ from atom 32, with 12 bonds to Mo", "note": "Its own record lists doubts.", "r²SCAN": 8.5, "r²SCAN+rVV10": 9.2, "PBEsol": 9.49, "RPBE": 6.62}], "agreement": {"margin": 0.1, "all methods": {"on_each_member's_sign": {"agree": 3, "disagree": 0}, "on_each_pair's_order": {"agree": 2, "disagree": 1}}, "r²SCAN+rVV10 against r²SCAN": {"on_each_member's_sign": {"agree": 3, "disagree": 0}, "on_each_pair's_order": {"agree": 2, "disagree": 0, "too_close_to_tell": 1}, "mean_difference": 0.46, "mean_absolute_difference_as_percent_of_the_mean_size": 6.4, "mean_absolute_difference_in_changes_between_members_as_percent_of_their_mean_size": 15.0}, "PBEsol against r²SCAN": {"on_each_member's_sign": {"agree": 3, "disagree": 0}, "on_each_pair's_order": {"agree": 2, "disagree": 0, "too_close_to_tell": 1}, "mean_difference": 0.913, "mean_absolute_difference_as_percent_of_the_mean_size": 12.7, "mean_absolute_difference_in_changes_between_members_as_percent_of_their_mean_size": 25.5}, "RPBE against r²SCAN": {"on_each_member's_sign": {"agree": 3, "disagree": 0}, "on_each_pair's_order": {"agree": 2, "disagree": 0, "too_close_to_tell": 1}, "mean_difference": -1.22, "mean_absolute_difference_as_percent_of_the_mean_size": 16.9, "mean_absolute_difference_in_changes_between_members_as_percent_of_their_mean_size": 36.0}}}]}